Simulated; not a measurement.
{"formula": "Zr2Ni3Ga5", "space_group": "Cmc2_1", "property": "plasma frequency and Fermi velocity", "method": {"name": "r²SCAN", "program": "The DFT code and BoltzTraP2 26.3.1", "known_error": "In our tests on 28 metals, its plasma frequencies missed the measured ones by 13% in the median and were mostly too high, most of all in the magnets Fe and FeSn, at 1.7 and 2.6 times the measured."}, "notes": ["BoltzTraP2 interpolated the bands from 330 irreducible k-points. The sums over the Fermi surface are at 300 K, without spin–orbit coupling. The plasma frequency is Drude's, unscreened. All electrons are taken to have one mean free path λ, which isn't calculated. Correlations that make electrons heavier are left out."], "structure": {"cell": {"a": 4.009, "b": 23.438, "c": 6.364}, "sites": [["Zr", "4a", 0, 0.0206, 0], ["Zr", "4a", 0, 0.3279, 0.0275], ["Ni", "4a", 0, 0.1068, 0.7375], ["Ni", "4a", 0, 0.2759, 0.5379], ["Ni", "4a", 0, 0.4506, 0.7808], ["Ga", "4a", 0, 0.0992, 0.3531], ["Ga", "4a", 0, 0.2068, 0.829], ["Ga", "4a", 0, 0.2117, 0.2411], ["Ga", "4a", 0, 0.3786, 0.4996], ["Ga", "4a", 0, 0.4494, 0.1706]], "relaxed_in": "r²SCAN", "starting_structure": "a calculated one from the Alexandria database"}, "values": {"plasma_frequency_eV": 3.23, "rms_fermi_velocity_1e5_m_per_s": 4.07, "resistivity_times_mean_free_path_1e-16_ohm_m2": 20.0, "lowest_plasma_frequency_eV": 1.58, "highest_plasma_frequency_eV": 4.83, "resistivity_times_mean_free_path_along_best_axis_1e-16_ohm_m2": 9.39, "resistivity_times_mean_free_path_along_worst_axis_1e-16_ohm_m2": 77.9}, "ground_state": {"method": "r²SCAN", "program": "dft", "energy_above_hull_meV_per_atom": 19, "magnetic_order": "none"}, "notes_on_the_results": {"notes": ["The plasma frequency is 4.83 eV along a, 2.34 along c and 1.58 along b, with a root mean square of 3.23. On their own k-mesh, these sums have 0.36 states per eV and atom at the Fermi level.", "The resistivity times λ is 9.39 × 10⁻¹⁶ Ω m² along a, 33.0 along c and 77.9 along b, with a harmonic mean of 20.0."]}, "run_times": {"this_property": ["r²SCAN single point with band energies, 5 runs (20 atoms, 144 k-points): from 26 s (bands at 62 k-points) to 2.1 min (bands at 320 k-points) on 16 vCPUs (Intel Xeon), summing to 6.2 min.", "BoltzTraP2, band interpolation and Boltzmann transport, 3 runs (20 atoms): from 3 s (10 bands, 62 irreducible k-points) to 3 s (10 bands, 330 irreducible k-points) on 4 vCPUs (AMD EPYC), summing to 9 s.", "Together these used 1.7 vCPU-hours."]}}